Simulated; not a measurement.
{"fragment": "CH3C(C)C", "formula": "C4H3", "face": "Rh(111)", "about": "Part of a network of reactions for the thermal atomic layer deposition of Rh on itself. The slab was cut from the crystal at rev-vdW-DF2's lattice (a = 3.811 Å), and is 6.6 Å thick, with its lowest 50% of atoms held. In rev-vdW-DF2's tests of this slab with Cl, CO and an adatom, a finer k-mesh than the energies' moved an energy of adsorption by up to 0.01 eV (0.6%), a wider cell (where the site was the same) by 0.04 eV (2.1%), and more held layers by 0.06 eV (3.0%), where the percentages are of those energies' mean size. The clean slab has no moment in rev-vdW-DF2, but r²SCAN+rVV10 has a magnetic state that is 3 meV an atom lower, which isn't used.", "method": "Plane-wave PAW DFT. rev-vdW-DF2 made the structures and vibrations, from starts that learned potentials proposed, and r²SCAN+rVV10, optB88-vdW and RPBE are single points on those structures. optB88-vdW is close kin to rev-vdW-DF2, so their agreement shows little, and RPBE has no dispersion, so it binds large fragments too weakly. A star marks what is adsorbed. Each fragment is alone in its cell on a clean face, where a film that grows is crowded and rough. Energies are electronic, with no zero-point energy unless they say so. The slab is Rh64, with its lowest 32 atoms held, in a cell of 1.01 nm² by 25 Å, with a dipole correction. Its k-mesh is 2×2 shifted for structures and 3×3 shifted for energies, which are extrapolated from a Gaussian smearing of 0.2 eV. Each energy had a search for lower electronic states. rev-vdW-DF2's also tested for a magnet, and the other methods have spin only where it found one. Free molecules and solids were relaxed in rev-vdW-DF2 too, in cells and meshes of their own, and each method has one cutoff for them and the slab. Atoms count as bonded within 1.22 times the sum of their covalent radii plus 0.1 Å, and hollows of different stacking aren't told apart. Wavenumbers are with the slab held still, so by the reduced mass the stretch of a bond to one of its atoms is too low, by up to about half where that atom is much the lighter.", "search": "The learned potential PET-MAD relaxed 112 starts, which were made by docking it at random sites. It then tried 64 changes to the lowest. Another learned potential relaxed 144 more starts. DFT relaxed 2 of the proposed structures.", "known_errors": ["Against 9 binding energies of H, O and small molecules on Ru, Rh and Ir, derived from measurements, the mean absolute error was 0.33 eV (29% of the mean size) in rev-vdW-DF2, 0.49 (43%) in r²SCAN+rVV10, 0.33 (29%) in optB88-vdW and 0.29 (25%) in RPBE. In rev-vdW-DF2, all of them were too strong. RPBE's error is mostly that of NH₃ and two alkanes, which it binds too weakly or not at all. In rev-vdW-DF2, 7 differences between them of over 0.2 eV (0.61 on average) were 25% off, and 100% had the right sign. So rev-vdW-DF2 missed our pass mark (0.2 eV and 25%, with differences under 50% off and 85% right in sign). Trends between faces are barely tested. No measured case had a halogen, a precursor or a large ligand, or was on Mo or a compound.", "A random 75 early fragments were searched again, about three times as hard and from another seed. In rev-vdW-DF2 that found a state over 0.1 eV lower (3% of a mean formation energy) in 6 of them, by at most 0.8 eV. The larger ones among them had had about 50 to 65 starts on PET-MAD, where later ones have 112."], "first_starts_that_became_something_else_on_PET-MAD": {"cyclo[C(CH3)CC]*": 9, "CH3CCC*": 7}, "formation_energy_eV": {"reaction": "4 CH4(g) → CH3C(C)C* + 6.5 H2(g)", "rev-vdW-DF2": 4.14, "r²SCAN+rVV10": 4.5, "optB88-vdW": 4.28, "RPBE": 5.46, "range": "1.32 eV, 29% of their mean size (0.36 eV without RPBE)", "signs": "agree"}, "in_rev-vdW-DF2": {"bonded": "C to 3 Rh (×2); C to 1 Rh", "bonds_to_the_slab_Å": {"C1–Rh(s)": [1.95, 2.04, 2.05], "C2–Rh(s)": [2.15], "C3–Rh(s)": [1.95, 2.04, 2.05]}, "own_bonds_Å": {"C1–C2": 1.46, "C2–C3": 1.46, "C2–C4": 1.5, "C4–H5": 1.1, "C4–H6": 1.1, "C4–H7": 1.1}, "bader_charge_e": -0.56, "bader_charges_e": {"C1": -0.34, "C2": -0.02, "C3": -0.34, "C4": 0.04, "H5": 0.03, "H6": 0.03, "H7": 0.03}, "work_function_eV": {"clean": 5.43, "with_it": 4.97}, "d_band_centre_of_the_bonded_atoms_when_clean_eV": -1.77, "largest_move_of_a_slab_atom_Å": 0.19, "wavenumbers_cm-1": "117 160 170 325 329 418 440 533 596 604 847 927 997 1126 1255 1345 1417 1417 2933 2997 3027", "poses_and_their_eV_above_it_on_the_structures_mesh": [["C to 3 Rh (×2); C to 1 Rh", 0.0], ["C to 3 Rh (×2); C to 1 Rh", 0.09]], "structure_Å": "C1 0.00 0.00 1.29; C2 -1.20 -0.41 2.02; C3 -2.39 0.00 1.28; C4 -1.20 -1.30 3.22; H5 -0.30 -1.93 3.24; H6 -2.09 -1.94 3.24; H7 -1.20 -0.68 4.13; Rh(s) -1.20 -0.99 -0.06; Rh(s) 1.49 -0.87 0.19; Rh(s) 0.14 1.53 0.08; Rh(s) -3.89 -0.87 0.19; Rh(s) -2.55 1.52 0.08"}, "run_times": ["a search for a fragment's poses with the learned potential PET-MAD (71 atoms): 402 s on 16 vCPUs (AMD EPYC).", "relaxations with a learned potential, and not DFT (71 atoms): 17 s on one shared H100.", "rev-vdW-DF2 relaxation of a slab, 3 runs (64 to 71 atoms): 27 to 137 s each on 16 vCPUs (AMD EPYC).", "rev-vdW-DF2 single point on a slab, with a search for lower electronic states, 3 runs (64 to 71 atoms): 18 to 398 s each on 16 vCPUs (AMD EPYC).", "r²SCAN+rVV10 single point on a slab, with a search for lower electronic states, 2 runs (64 to 71 atoms): 101 to 192 s each on 16 vCPUs (AMD EPYC).", "optB88-vdW single point on a slab, with a search for lower electronic states, 2 runs (64 to 71 atoms): 40 to 62 s each on 16 vCPUs (AMD EPYC).", "RPBE single point on a slab, with a search for lower electronic states, 2 runs (64 to 71 atoms): 29 to 65 s each on 16 vCPUs (AMD EPYC).", "rev-vdW-DF2 force constants of an adsorbate by finite differences in the DFT code, 2 runs (71 atoms): 350 to 366 s each on 16 vCPUs (AMD EPYC)."]}